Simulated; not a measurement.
{"formula": "NaPuSn2Te4", "space_group": "P2/m", "property": "refractive index and optical absorption", "method": {"name": "r²SCAN+rVV10 by independent particles, moved to HSE06's gap, without excitons, local fields, phonons or spin–orbit coupling", "program": "dft", "known_error": "We have no test on magnets, and in our tests on 54 other crystals with direct gaps over 1.2 eV, it missed the refractive index measured below the gap by 3% on average."}, "notes": ["Spin–orbit coupling, which is left out, splits a partly filled f shell, and may change the gap and this spectrum markedly.", "The onsets share the error of HSE06's gap. We have no test on such magnets, and in our tests on four magnetic dioxides of actinides HSE06 missed the measured gap by 0.3 eV on average.", "The remaining notes are on the crystal's structure and ground state.", "A partly filled 5f shell has several states in r²SCAN, and a calculation can end in one that is up to 0.1 eV per atom above the lowest, with another gap and another ranking of the magnetic orders.", "Spin–orbit coupling, which is left out, splits the 5f bands of plutonium, and may change the band gap markedly.", "r²SCAN+rVV10 can choose the wrong magnetic order, or give one to a crystal that really has none."], "caution": "Some of these results are doubtful; see the notes after them.", "values": {"refractive_index_at_long_wavelengths": 3.4, "electronic_permittivity": 11.6, "refractive_index_at_589_nm": 3.62, "refractive_index_at_589_nm_by_polarisation": {"along b": 3.31, "at 52° from c": 3.59, "at 33° from a": 3.93}, "birefringence_at_long_wavelengths": 0.156, "birefringence_at_589_nm": 0.622, "abbe_number": null, "onset_of_direct_absorption_at_1_per_μm_eV": 1.2, "onset_above_band_gap_eV": 0.2, "onset_of_direct_absorption_at_10_per_μm_eV": 2.48, "direct_absorption_at_589_nm_per_μm": 5.3, "efficiency_of_an_ideal_solar_cell_0.5_μm_thick_by_direct_absorption_percent": 26.2}, "structure": {"cell": {"a": 7.715, "b": 4.478, "c": 7.876, "beta": 108.83}, "sites": [["Na", "1a", 0, 0, 0], ["Pu", "1e", 0.5, 0.5, 0], ["Sn", "1f", 0, 0.5, 0.5], ["Sn", "1g", 0.5, 0, 0.5], ["Te", "2m", 0.2544, 0, 0.7519], ["Te", "2n", 0.2565, 0.5, 0.2493]], "relaxed_in": "r²SCAN+rVV10", "starting_structure": "a calculated one from the Alexandria database"}, "ground_state": {"method": "r²SCAN+rVV10", "program": "dft", "energy_above_hull_meV_per_atom": 54, "magnetic_order": "antiferromagnetic"}, "notes_on_the_results": {"notes": ["Every transition is moved up by 0.85 eV, which makes the least direct gap 1.13 eV, as in HSE06. The band gap in HSE06 is 1.00 eV, and without phonons nothing is absorbed between the two.", "The transition across r²SCAN+rVV10's least direct gap is weak: its Kane energy 2|p|²/m is 0.04 eV, as a mean over polarisations. The first transition at that point whose mean Kane energy is 1 eV or more lies 1.39 eV higher.", "Some polarisation reaches 1 per μm at 1.13 eV, and at 1.37 eV all of them do, a spread of 0.24 eV. The first polarisation lies at 47° from c and the last at 19° from a, 80° apart.", "Up to 8 eV, the mean ε₂, smoothed by 0.1 eV, has peaks of 3.1 at 1.5 eV and 21 at 4.4 eV.", "Light of 589 nm lies above the direct gap, so the index there is the real part of a complex one, which we haven't tested and which can change fast with the wavelength. The mean index rises by 0.7203 from 656 to 486 nm, for an Abbe number of 3.6, which doesn't count, since the crystal absorbs at or near those wavelengths.", "Sunlight (AM1.5G) offers 48.1 mA/cm² above the band gap of 1.00 eV, of which a film 500 nm thick on a mirror, with no reflection at its front, absorbs 40.2 by direct transitions. With only the radiative loss of a perfect absorber with that gap, a film's efficiency would be 26.2%. That is as uncertain as the absorption near the edge.", "The shift exceeds the gap that it corrects, so the strength of the absorption near the edge is uncertain. Where that absorption is strong, the index is uncertain too, even at long wavelengths. In a magnet one shift for all transitions is crude, and those within an ion's own shell, which colour many such crystals, are missing. With Pu, spin–orbit coupling could lower the edge by anything from almost nothing to about 1.2 eV, and no value from this spectrum is corrected for that. If p, d or f levels of Pu and Te form a band edge, spin–orbit coupling mixes them, which can brighten a weak or forbidden transition, though not one that parity forbids, and can shrink the spread between polarisations. r²SCAN+rVV10 misplaces the f levels of Pu, so the transitions from or to them are unreliable.", "The remaining notes are on the crystal's structure and ground state.", "The ground state's moments on plutonium are the spins alone, without the orbital moments that spin–orbit coupling brings. The real moments on plutonium, and their order, may be quite different, or they may vanish.", "In r²SCAN+rVV10, a gap as narrow as this crystal's is often half the real one, or less."]}, "run_times": {"this_property": ["HSE06 single point with band energies (16 atoms, 18 k-points, bands at 10 k-points, spin-polarised): 42 min on 16 vCPUs (Intel Xeon).", "HSE06 single point with band energies (16 atoms, 18 k-points, bands at 10 k-points, spin-polarised): 15 min on 32 vCPUs (Intel Xeon).", "PBEsol+U single point, 3 runs (16 atoms, 6 k-points, spin-polarised): 24 s to 2.7 min each on 4 vCPUs (Intel Xeon), summing to 3.8 min.", "PBEsol+U search for the lowest filling of the orbitals (16 atoms, 6 k-points, spin-polarised, light settings): 11 min on 4 vCPUs (Intel Xeon).", "r²SCAN+rVV10 single point with independent-particle optics, with its SCF unconverged, 2 runs (16 atoms, 196 k-points, spin-polarised): 12 min (1 k-point for the optics, 46 empty bands) and 17 min (113 empty bands) on 16 vCPUs (Intel Xeon).", "r²SCAN+rVV10 single point with independent-particle optics, 2 runs (16 atoms, 196 k-points, spin-polarised): 13 min (1 k-point for the optics, 46 empty bands) and 41 min (113 empty bands, k·p interpolation between the k-points) on 32 vCPUs (Intel Xeon).", "Together these used 57 vCPU-hours."]}}